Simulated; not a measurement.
{"material": "amorphous SiO₂/largely crystalline HfO₂ with an oxide layer of 75% Ga and 25% C", "family": "dipole layers between amorphous silica and largely crystalline hafnia", "design": {"dopant": "C", "codopant": "Ga", "share": 75}, "added_cations_1e14_per_cm2": {"C": 1.81, "Ga": 5.44}, "method": "Learned potentials made this structure. NEP89 quenched the two films, and PET-MAD relaxed them, and then, with every mass set to 25 u, melted the middle of the stack at 5000 K, held it at 3200 K for 4.5 ps, cooled it to 1400 K in 9 ps and then to 100 K, and relaxed it. r²SCAN in our DFT code at 500 eV (PAW, Γ point, dipole correction) then relaxed it for up to 12 steps, towards 0.12 eV/Å. Atoms tagged 0 stayed where the potentials put them, and those tagged 2 moved as one body. The undoped stacks' and crystalline oxides' values were calculated beforehand in our DFT code, with the same PAW files. A threshold shift is the vacuum step of a blank, which is the same stack with a layer of HfO₂, less this stack's. In trials with C alone, no chain of bonds joined the silica to the hafnia in 12 of 16 cells. The shift of such a cell is that of two separate faces with the oxide between them, and not of a bonded gate stack. About half of the carbon was free CO₂.", "check_against_measurements": {"summary": "This method missed its check against measured shifts twice. At first, against the stack with no layer, only three of La, Al, Y, Mg and Sc had the right sign, where four were asked. The blank was brought in after that, and Ti, Ta, Sr and three lanthanides were tried, the last with Y standing in for them in the melt. Differences between layers were then 0.32 V off (root mean square), where 0.25 was allowed and predicting no change gives 0.44. Against the blank, ten of the 11 shifts were too negative, and two of the three measured as positive weren't reproduced. The most negative shift was about twice the largest reported for it, and for the four new elements with negative measured shifts, differences were no better than predicting none. So the check supports a large change's direction, and not its size. Most measured doses are unknown, and two values are inferred from abstracts. The other elements, and the gap, thickness and energy, are unchecked.", "properties": {"threshold shift": {"bar": "missed, with differences between layers 0.32 V off, where 0.25 was allowed and predicting no change gives 0.44, and two of three measured positive shifts not reproduced", "least_change_taken_as_resolved": "0.75 V"}}}, "limits": "There is no silicon channel, gate metal or fixed charge, and the layer was put at the interface by hand. The potentials have no explicit long-range electrostatics. PET-MAD's energies favour large dipoles more than r²SCAN's do, so it probably exaggerates differences between layers. The slab's free faces can set its gap. The melt's height is fixed by an assumed volume for each oxide, which the added thickness mostly repeats.", "zero_of_the_shifts": "The blank only adds HfO₂ to HfO₂, which should shift nothing, yet its vacuum step lies 0.26 ± 0.05 V from that of the stack with no layer, for an unknown cause. So the zero of these shifts is unsure by about that much, and those from the blank were mostly more negative than the measured ones.", "cells": 126, "threshold_shift_V": {"mean": 0.051, "standard_error": 0.082}, "added_thickness_angstrom": {"mean": 2.433, "standard_error": 0.026}, "slab_gap_r2SCAN_plus_HSE06_opening_eV": {"mean": 4.92, "standard_error": 0.051}, "energy_per_cation_from_crystalline_oxide_eV": {"mean": 0.231, "standard_error": 0.033}, "single_cells_shifts_V": [0.83, -0.37, 0.41, 0.15, -0.04, 0.91, -0.21, -0.9, -0.45, -0.7, 1.08, 1.45, -0.85, 0.65, 0.7, 0.48, -0.46, -0.1, 1.42, 0.69, 0.05, 0.07, 1.28, 0.45, -0.3, 0.53, -1.34, -0.17, -0.32, 0.83, 1.35, -1.28, -1.08, 0.55, 0.23, 0.0, -2.05, -1.16, -0.16, 1.04, -0.08, 0.96, -0.21, 0.27, -0.68, 0.83, 1.44, 0.59, 0.72, 1.02, -0.14, 0.7, 1.15, -0.81, 0.95, 0.55, -1.01, 0.4, 0.83, 0.37, 2.14, -0.24, 0.64, 0.15, 0.16, -0.74, 1.06, -0.4, -0.34, -0.99, 1.51, 1.59, -0.35, -0.05, -0.44, -0.27, 1.01, -1.05, -0.86, -0.1, -0.03, -0.98, -0.6, -0.6, -0.58, -0.35, 0.45, 0.01, -0.45, -1.69, -0.12, 2.81, 0.13, -0.4, 0.22, -0.45, -0.41, 1.01, -2.89, -0.62, 0.57, -0.37, -1.52, 0.07, 0.25, 1.29, -0.74, 0.73, 0.75, 0.59, -1.02, -0.43, 0.88, -1.03, -0.12, 0.43, 0.74, 0.07, -0.6, 0.06, 1.92, -0.01, -1.83, -3.01, 0.18, 0.57], "report": "Means over 126 cells, each ± its standard error. Learned potentials melted, quenched and relaxed them, and r²SCAN relaxed their middles further.\nLeft out: 2 because an atom of the melt reached an outer face.\nThreshold shift from the blank: +0.05 ± 0.08 V. Single cells scatter by 0.92 V, with quartiles of −0.45, +0.03 and +0.70 V.\nThat is a dipole of +0.02 ± 0.03 D for each added cation, counted positive where the hafnia's side is positive.\nFrom the stack with no layer, the shift would be +0.31 ± 0.09 V. The check against measurements didn't settle which zero is better.\nFormal ionic charges on the same atoms, with no electronic screening, would give −0.19 ± 0.26 V from the blank.\nIn 4 of the cells, HSE06 at fixed atoms moves the shift by −0.00 ± 0.01 V. That isn't included.\nNo measured shift was compared for C.\nNo measured shift was compared for Ga.\nC: effective coordination number 2.5, with C–O bonds of 1.23 Å. Of its oxygens, 7% also bind Si and 36% Hf. Its depths have a standard deviation of 1.5 Å.\nGa: effective coordination number 4.0, with Ga–O bonds of 1.87 Å. Of its oxygens, 29% also bind Si and 62% Hf. Its depths have a standard deviation of 1.8 Å.\nAgainst the stack with no layer, Si–O–Si bridges change by +0.2 ± 0.2 a cell, and oxygens on just one Si by −0.3 ± 0.4. Against the blank, whose HfO₂ itself opens about two bridges, they change by +2.2 ± 0.2 and −4.4 ± 0.4.\nThickness added to the stack with no layer: +2.43 ± 0.03 Å. The melt was held 2.46 Å taller, by an assumed 33.9 Å³ for each added cation with its oxygen, so this thickness mostly repeats an input.\nGap of the whole slab: 4.92 ± 0.05 eV, against 5.09 in the blank. It is r²SCAN's mean of 3.78 eV, plus the 1.14 eV that HSE06 adds in 4 of the cells.\nIn r²SCAN the highest filled state lies 95% on O, with 26% in the two unmelted outer layers. In r²SCAN the lowest empty state lies 49% on O, 32% on Hf, 15% on Ga, with 35% in the two unmelted outer layers. A state's shares are as our DFT code divides it among the atoms, and another division would give other shares.\nEnergy to take in a cation from CO₂ (space group 205, relaxed in r²SCAN in VASP) and Ga₂O₃ (space group 12, relaxed in r²SCAN in VASP): +0.23 ± 0.03 eV. It includes what the fast quench leaves in the glass.\nIn trials with C alone, no chain of bonds joined the silica to the hafnia in 12 of 16 cells. The shift of such a cell is that of two separate faces with the oxide between them, and not of a bonded gate stack. About half of the carbon was free CO₂.\nr²SCAN's root mean square force on the melted atoms was 0.19 eV/Å before it relaxed them. The largest force left in a cell has a median of 0.11 eV/Å, and is at most 2.78.", "run_times": ["melt and quench of 2 cells with the learned potential PET-MAD, 64 runs (165 atoms): 2,053 to 5,381 s each on 4 vCPUs (AMD EPYC, Intel Xeon).", "r²SCAN relaxation in our DFT code, 126 runs (165 atoms): 139 to 1,157 s each on 16 vCPUs (AMD EPYC, Intel Xeon).", "HSE06 single point in our DFT code, 4 runs (165 atoms): 400 to 751 s each on 16 vCPUs (AMD EPYC, Intel Xeon)."]}